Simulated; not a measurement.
{"formula": "Cs2CdCr4O14·2H2O", "space_group": "P-1", "property": "Bader charges", "method": {"name": "r²SCAN, with Bader's analysis of the density", "program": "our DFT code", "known_error": "In our tests on over 100 crystals, our DFT code's and VASP's mean charges of an element differed by 0.01 e in the median, and by about 0.3 e at most, in perchlorates, where our DFT code's match a calculation with all the electrons."}, "notes": ["Sites are numbered by element in the order of the structure's list, and are given only where an element's atoms differ by 0.05 e or more.", "A Bader charge is not an oxidation state: in a salt it's usually smaller, and in an alloy it also counts how the atoms share the space.", "Our own script averages the atoms' charges, and gives any maximum of the density on a bond between two like atoms of a non-metal or metalloid to those atoms.", "The remaining notes are on the crystal's structure and ground state.", "In a chromate or an alkali metal's vanadate, the gap in r²SCAN can be too wide, as four were by 15 to 23% in our tests."], "values": {"mean_charges_e": {"Cs": 0.93, "Cd": 1.47, "Cr": 2.19, "O": -0.91, "H": 0.64}, "charges_of_unlike_sites_e": {"O1": -0.79, "O2": -0.9, "O3": -0.86, "O4": -1.23, "O5": -0.88, "O6": -0.77, "O7": -0.88, "O8": -1.0}, "mean_basin_volumes_Å3": {"Cs": 35.5, "Cd": 14.7, "Cr": 7.4, "O": 18.2, "H": 1.8}}, "structure": {"cell": {"a": 7.542, "b": 7.968, "c": 8.042, "alpha": 90.99, "beta": 117.77, "gamma": 97.03}, "sites": [["Cs", "2i", 0.2647, 0.6679, 0.7422], ["Cd", "1a", 0, 0, 0], ["Cr", "2i", 0.262, 0.1724, 0.4944], ["Cr", "2i", 0.2894, 0.6496, 0.2436], ["O", "2i", 0.111, 0.5731, 0.2856], ["O", "2i", 0.1036, 0.1596, 0.2698], ["O", "2i", 0.1709, 0.267, 0.6101], ["O", "2i", 0.2257, 0.1879, 0.9572], ["O", "2i", 0.2344, 0.8151, 0.1246], ["O", "2i", 0.3026, 0.9897, 0.5651], ["O", "2i", 0.3356, 0.51, 0.1261], ["O", "2i", 0.5067, 0.7072, 0.4637], ["H", "2i", 0.1924, 0.2082, 0.8264], ["H", "2i", 0.2414, 0.3004, 0.0181]], "relaxed_in": "r²SCAN", "starting_structure": "a calculated one from the Materials Project"}, "ground_state": {"method": "r²SCAN", "program": "our DFT code", "energy_above_hull_meV_per_atom": 0, "magnetic_order": "none"}, "notes_on_the_results": {"notes": ["The basins leave out 2% of the cell, where the density is under 0.001 electrons per bohr³."]}, "run_times": {"this_property": ["Our DFT code, r²SCAN single point with Bader charges (27 atoms, 120 k-points): 27 s on 16 vCPUs (AMD EPYC)."]}}